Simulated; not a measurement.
{"series": "Core levels after adsorption of AlEt3 on Si(100)", "what_changes": "how the surface is ended", "about": "These values are gathered from the members' own records, and the series may have further members that aren't given here. A pair of members is compared in the methods that have both. The methods disagree on it if two put it in opposite orders, each by more than any stated margin, and it's otherwise too close to tell if one is within that margin. Signs are counted likewise. A percentage is null where the mean size is within the margin. Agreement between methods doesn't show that they're right.", "quantities": [{"quantity": "Al 2p3/2 binding energy from the clean face's vacuum level, in eV", "methods_and_checks": ["Plane-wave PAW DFT in VASP 6.6.1, as the difference of total energies with and without a core hole, corrected on a surface for the hole's periodic images. Each functional takes the same structure, which r²SCAN+rVV10 in our DFT code relaxed, mostly from a learned potential's proposal. Each element's binding energies are tied to one measured line, so the functionals' agreement on their size shows little, and it's their changes between members that test them. The runs have a frozen core, and on our test molecules r²SCAN's 2p shifts of Al, Si, P and S were on average 6 to 7% larger than all-electron PySCF's, by up to 0.6 eV, and some metals' were off by as large a share or more. A small shift whose initial- and final-state parts nearly cancel can be off by a larger one. A member with unlike atoms of an element gives the sort that its note names. Unless the quantity names an element, that atom can be of another element from one member to the next, as the one that binds comes first. Outside metals each face has its own zero, its vacuum level, so a change of binding energy between faces includes that of their potentials, and spectra wouldn't show it as it stands. Members can differ in their site and coverage, and their own records have the known errors."], "members": [{"member": "bare Si(100), with buckled dimers (p(2×2))", "note": "2p3/2 of Al in AlEt3, bonded to 3 C, and to Si of the surface; its sort is unchecked against measurements", "r²SCAN": 76.6, "HSE06": 76.48, "PBEsol": 76.56}, {"member": "Si(100)-(2×1), with one F on each dimer atom", "note": "2p3/2 of Al in AlEt3, bonded to 3 C, and to F of the surface; its sort is unchecked against measurements", "r²SCAN": 77.78, "HSE06": 77.72, "PBEsol": 77.71}, {"member": "Si(100)-(2×1), with one NH₂ and one H on each dimer, and every NH₂ on the same side of the row", "note": "2p3/2 of Al in AlEt3, bonded to 3 C, and to N of the surface; its sort is unchecked against measurements", "r²SCAN": 76.04, "HSE06": 75.98, "PBEsol": 75.96}, {"member": "Si(100)-(2×1), with one OH and one H on each dimer, and every OH on the same side of the row", "note": "2p3/2 of Al in AlEt3, bonded to 3 C, and to O of the surface; its sort is unchecked against measurements", "r²SCAN": 76.51, "HSE06": 76.45, "PBEsol": 76.43}], "agreement": {"margin": 0.1, "all methods": {"on_each_member's_sign": {"agree": 4, "disagree": 0}, "on_each_pair's_order": {"agree": 5, "disagree": 0, "too_close_to_tell": 1}}, "HSE06 against r²SCAN": {"on_each_member's_sign": {"agree": 4, "disagree": 0}, "on_each_pair's_order": {"agree": 5, "disagree": 0, "too_close_to_tell": 1}, "mean_difference": -0.075, "mean_absolute_difference_as_percent_of_the_mean_size": 0.1, "mean_absolute_difference_in_changes_between_members_as_percent_of_their_mean_size": 3.4}, "PBEsol against r²SCAN": {"on_each_member's_sign": {"agree": 4, "disagree": 0}, "on_each_pair's_order": {"agree": 5, "disagree": 0, "too_close_to_tell": 1}, "mean_difference": -0.0675, "mean_absolute_difference_as_percent_of_the_mean_size": 0.1, "mean_absolute_difference_in_changes_between_members_as_percent_of_their_mean_size": 2.4}}}, {"quantity": "shift from free AlEt3's Al bonded to 3 C, in eV", "methods_and_checks": ["Plane-wave PAW DFT in VASP 6.6.1, as the difference of total energies with and without a core hole, corrected on a surface for the hole's periodic images. Each functional takes the same structure, which r²SCAN+rVV10 in our DFT code relaxed, mostly from a learned potential's proposal. Each element's binding energies are tied to one measured line, so the functionals' agreement on their size shows little, and it's their changes between members that test them. The runs have a frozen core, and on our test molecules r²SCAN's 2p shifts of Al, Si, P and S were on average 6 to 7% larger than all-electron PySCF's, by up to 0.6 eV, and some metals' were off by as large a share or more. A small shift whose initial- and final-state parts nearly cancel can be off by a larger one. A member with unlike atoms of an element gives the sort that its note names. Unless the quantity names an element, that atom can be of another element from one member to the next, as the one that binds comes first. Outside metals each face has its own zero, its vacuum level, so a change of binding energy between faces includes that of their potentials, and spectra wouldn't show it as it stands. Members can differ in their site and coverage, and their own records have the known errors."], "members": [{"member": "bare Si(100), with buckled dimers (p(2×2))", "note": "2p3/2 of Al in AlEt3, bonded to 3 C, and to Si of the surface; counted from free AlEt3's Al bonded to 3 C; its sort is unchecked against measurements", "r²SCAN": -2.31, "HSE06": -2.4, "PBEsol": -2.31}, {"member": "Si(100)-(2×1), with one F on each dimer atom", "note": "2p3/2 of Al in AlEt3, bonded to 3 C, and to F of the surface; counted from free AlEt3's Al bonded to 3 C; its sort is unchecked against measurements", "r²SCAN": -1.13, "HSE06": -1.16, "PBEsol": -1.16}, {"member": "Si(100)-(2×1), with one NH₂ and one H on each dimer, and every NH₂ on the same side of the row", "note": "2p3/2 of Al in AlEt3, bonded to 3 C, and to N of the surface; counted from free AlEt3's Al bonded to 3 C; its sort is unchecked against measurements", "r²SCAN": -2.86, "HSE06": -2.9, "PBEsol": -2.92}, {"member": "Si(100)-(2×1), with one OH and one H on each dimer, and every OH on the same side of the row", "note": "2p3/2 of Al in AlEt3, bonded to 3 C, and to O of the surface; counted from free AlEt3's Al bonded to 3 C; its sort is unchecked against measurements", "r²SCAN": -2.4, "HSE06": -2.43, "PBEsol": -2.45}], "agreement": {"margin": 0.1, "all methods": {"on_each_member's_sign": {"agree": 4, "disagree": 0}, "on_each_pair's_order": {"agree": 5, "disagree": 0, "too_close_to_tell": 1}}, "HSE06 against r²SCAN": {"on_each_member's_sign": {"agree": 4, "disagree": 0}, "on_each_pair's_order": {"agree": 5, "disagree": 0, "too_close_to_tell": 1}, "mean_difference": -0.0475, "mean_absolute_difference_as_percent_of_the_mean_size": 2.2, "mean_absolute_difference_in_changes_between_members_as_percent_of_their_mean_size": 3.6}, "PBEsol against r²SCAN": {"on_each_member's_sign": {"agree": 4, "disagree": 0}, "on_each_pair's_order": {"agree": 5, "disagree": 0, "too_close_to_tell": 1}, "mean_difference": -0.035, "mean_absolute_difference_as_percent_of_the_mean_size": 1.6, "mean_absolute_difference_in_changes_between_members_as_percent_of_their_mean_size": 3.8}}}, {"quantity": "C 1s binding energy from the clean face's vacuum level, in eV", "methods_and_checks": ["Plane-wave PAW DFT in VASP 6.6.1, as the difference of total energies with and without a core hole, corrected on a surface for the hole's periodic images. Each functional takes the same structure, which r²SCAN+rVV10 in our DFT code relaxed, mostly from a learned potential's proposal. Each element's binding energies are tied to one measured line, so the functionals' agreement on their size shows little, and it's their changes between members that test them. The runs have a frozen core, and on our test molecules r²SCAN's 2p shifts of Al, Si, P and S were on average 6 to 7% larger than all-electron PySCF's, by up to 0.6 eV, and some metals' were off by as large a share or more. A small shift whose initial- and final-state parts nearly cancel can be off by a larger one. A member with unlike atoms of an element gives the sort that its note names. Unless the quantity names an element, that atom can be of another element from one member to the next, as the one that binds comes first. Outside metals each face has its own zero, its vacuum level, so a change of binding energy between faces includes that of their potentials, and spectra wouldn't show it as it stands. Members can differ in their site and coverage, and their own records have the known errors."], "members": [{"member": "bare Si(100), with buckled dimers (p(2×2))", "note": "1s of C in AlEt3, bonded to 2 H, C and Al; the mean of 2 at 287.93 and 1 at 288.03 in r²SCAN; its sort is unchecked against measurements", "r²SCAN": 287.96, "HSE06": 287.95, "PBEsol": 288.05}, {"member": "Si(100)-(2×1), with one F on each dimer atom", "note": "1s of C in AlEt3, bonded to 2 H, C and Al; its sort is unchecked against measurements", "r²SCAN": 288.27, "HSE06": 288.3, "PBEsol": 288.39}, {"member": "Si(100)-(2×1), with one NH₂ and one H on each dimer, and every NH₂ on the same side of the row", "note": "1s of C in AlEt3, bonded to 2 H, C and Al; its sort is unchecked against measurements", "r²SCAN": 287.25, "HSE06": 287.28, "PBEsol": 287.35}, {"member": "Si(100)-(2×1), with one OH and one H on each dimer, and every OH on the same side of the row", "note": "1s of C in AlEt3, bonded to 2 H, C and Al; its sort is unchecked against measurements", "r²SCAN": 287.1, "HSE06": 287.15, "PBEsol": 287.2}], "agreement": {"margin": 0.1, "all methods": {"on_each_member's_sign": {"agree": 4, "disagree": 0}, "on_each_pair's_order": {"agree": 6, "disagree": 0}}, "HSE06 against r²SCAN": {"on_each_member's_sign": {"agree": 4, "disagree": 0}, "on_each_pair's_order": {"agree": 6, "disagree": 0}, "mean_difference": 0.025, "mean_absolute_difference_as_percent_of_the_mean_size": 0.0, "mean_absolute_difference_in_changes_between_members_as_percent_of_their_mean_size": 4.3}, "PBEsol against r²SCAN": {"on_each_member's_sign": {"agree": 4, "disagree": 0}, "on_each_pair's_order": {"agree": 6, "disagree": 0}, "mean_difference": 0.103, "mean_absolute_difference_as_percent_of_the_mean_size": 0.0, "mean_absolute_difference_in_changes_between_members_as_percent_of_their_mean_size": 2.1}}}, {"quantity": "shift from free AlEt3's C bonded to 2 H, C and Al, in eV", "methods_and_checks": ["Plane-wave PAW DFT in VASP 6.6.1, as the difference of total energies with and without a core hole, corrected on a surface for the hole's periodic images. Each functional takes the same structure, which r²SCAN+rVV10 in our DFT code relaxed, mostly from a learned potential's proposal. Each element's binding energies are tied to one measured line, so the functionals' agreement on their size shows little, and it's their changes between members that test them. The runs have a frozen core, and on our test molecules r²SCAN's 2p shifts of Al, Si, P and S were on average 6 to 7% larger than all-electron PySCF's, by up to 0.6 eV, and some metals' were off by as large a share or more. A small shift whose initial- and final-state parts nearly cancel can be off by a larger one. A member with unlike atoms of an element gives the sort that its note names. Unless the quantity names an element, that atom can be of another element from one member to the next, as the one that binds comes first. Outside metals each face has its own zero, its vacuum level, so a change of binding energy between faces includes that of their potentials, and spectra wouldn't show it as it stands. Members can differ in their site and coverage, and their own records have the known errors."], "members": [{"member": "bare Si(100), with buckled dimers (p(2×2))", "note": "1s of C in AlEt3, bonded to 2 H, C and Al; the mean of 2 at -1.43 and 1 at -1.33 in r²SCAN; counted from free AlEt3's C bonded to 2 H, C and Al; its sort is unchecked against measurements", "r²SCAN": -1.4, "HSE06": -1.45, "PBEsol": -1.43}, {"member": "Si(100)-(2×1), with one F on each dimer atom", "note": "1s of C in AlEt3, bonded to 2 H, C and Al; counted from free AlEt3's C bonded to 2 H, C and Al; its sort is unchecked against measurements", "r²SCAN": -1.09, "HSE06": -1.1, "PBEsol": -1.09}, {"member": "Si(100)-(2×1), with one NH₂ and one H on each dimer, and every NH₂ on the same side of the row", "note": "1s of C in AlEt3, bonded to 2 H, C and Al; counted from free AlEt3's C bonded to 2 H, C and Al; its sort is unchecked against measurements", "r²SCAN": -2.11, "HSE06": -2.11, "PBEsol": -2.12}, {"member": "Si(100)-(2×1), with one OH and one H on each dimer, and every OH on the same side of the row", "note": "1s of C in AlEt3, bonded to 2 H, C and Al; counted from free AlEt3's C bonded to 2 H, C and Al; its sort is unchecked against measurements", "r²SCAN": -2.26, "HSE06": -2.25, "PBEsol": -2.27}], "agreement": {"margin": 0.1, "all methods": {"on_each_member's_sign": {"agree": 4, "disagree": 0}, "on_each_pair's_order": {"agree": 6, "disagree": 0}}, "HSE06 against r²SCAN": {"on_each_member's_sign": {"agree": 4, "disagree": 0}, "on_each_pair's_order": {"agree": 6, "disagree": 0}, "mean_difference": -0.0125, "mean_absolute_difference_as_percent_of_the_mean_size": 1.0, "mean_absolute_difference_in_changes_between_members_as_percent_of_their_mean_size": 4.5}, "PBEsol against r²SCAN": {"on_each_member's_sign": {"agree": 4, "disagree": 0}, "on_each_pair's_order": {"agree": 6, "disagree": 0}, "mean_difference": -0.0125, "mean_absolute_difference_as_percent_of_the_mean_size": 0.7, "mean_absolute_difference_in_changes_between_members_as_percent_of_their_mean_size": 2.1}}}, {"quantity": "shift from free AlEt3's C bonded to 3 H and C, in eV", "methods_and_checks": ["Plane-wave PAW DFT in VASP 6.6.1, as the difference of total energies with and without a core hole, corrected on a surface for the hole's periodic images. Each functional takes the same structure, which r²SCAN+rVV10 in our DFT code relaxed, mostly from a learned potential's proposal. Each element's binding energies are tied to one measured line, so the functionals' agreement on their size shows little, and it's their changes between members that test them. The runs have a frozen core, and on our test molecules r²SCAN's 2p shifts of Al, Si, P and S were on average 6 to 7% larger than all-electron PySCF's, by up to 0.6 eV, and some metals' were off by as large a share or more. A small shift whose initial- and final-state parts nearly cancel can be off by a larger one. A member with unlike atoms of an element gives the sort that its note names. Unless the quantity names an element, that atom can be of another element from one member to the next, as the one that binds comes first. Outside metals each face has its own zero, its vacuum level, so a change of binding energy between faces includes that of their potentials, and spectra wouldn't show it as it stands. Members can differ in their site and coverage, and their own records have the known errors."], "members": [{"member": "bare Si(100), with buckled dimers (p(2×2))", "note": "1s of C in AlEt3, bonded to 3 H and C; the mean of 2 at -1.39 and 1 at -1.06 in r²SCAN; counted from free AlEt3's C bonded to 3 H and C; its sort is unchecked against measurements", "r²SCAN": -1.28, "HSE06": -1.3, "PBEsol": -1.35}, {"member": "Si(100)-(2×1), with one F on each dimer atom", "note": "1s of C in AlEt3, bonded to 3 H and C; counted from free AlEt3's C bonded to 3 H and C; its sort is unchecked against measurements", "r²SCAN": -0.97, "HSE06": -0.98, "PBEsol": -0.98}, {"member": "Si(100)-(2×1), with one NH₂ and one H on each dimer, and every NH₂ on the same side of the row", "note": "1s of C in AlEt3, bonded to 3 H and C; counted from free AlEt3's C bonded to 3 H and C; its sort is unchecked against measurements", "r²SCAN": -1.82, "HSE06": -1.82, "PBEsol": -1.84}, {"member": "Si(100)-(2×1), with one OH and one H on each dimer, and every OH on the same side of the row", "note": "1s of C in AlEt3, bonded to 3 H and C; counted from free AlEt3's C bonded to 3 H and C; its sort is unchecked against measurements", "r²SCAN": -1.77, "HSE06": -1.76, "PBEsol": -1.79}], "agreement": {"margin": 0.1, "all methods": {"on_each_member's_sign": {"agree": 4, "disagree": 0}, "on_each_pair's_order": {"agree": 5, "disagree": 0, "too_close_to_tell": 1}}, "HSE06 against r²SCAN": {"on_each_member's_sign": {"agree": 4, "disagree": 0}, "on_each_pair's_order": {"agree": 5, "disagree": 0, "too_close_to_tell": 1}, "mean_difference": -0.005, "mean_absolute_difference_as_percent_of_the_mean_size": 0.7, "mean_absolute_difference_in_changes_between_members_as_percent_of_their_mean_size": 3.3}, "PBEsol against r²SCAN": {"on_each_member's_sign": {"agree": 4, "disagree": 0}, "on_each_pair's_order": {"agree": 5, "disagree": 0, "too_close_to_tell": 1}, "mean_difference": -0.03, "mean_absolute_difference_as_percent_of_the_mean_size": 2.1, "mean_absolute_difference_in_changes_between_members_as_percent_of_their_mean_size": 5.9}}}]}